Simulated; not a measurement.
{"formula": "Mg2SbO2(AsO4)", "space_group": "Cmcm", "property": "large polarons", "method": {"name": "r²SCAN, by Fröhlich's model and Feynman's solution of it, from the band masses, the Born charges and the vibrations at Γ", "program": "dft", "known_error": "In our tests on six simple semiconductors and halides, the electrons' coupling lay within 20% of the value that follows from measurements in five (listed by Devreese, arXiv:cond-mat/0004497) and was half of it in CuCl (whose measured phonon we took from memory), and holes, edges of d or f bands and compounds of Pb, Bi or Po weren't tested."}, "notes": ["Spin–orbit coupling is left out. Where an edge is made of the levels of Sb or As, other than s levels, it can change that carrier's mass severalfold, and the other values change with the mass.", "Masses are in electron masses, at the polar phonons' energy from each band edge, and α is the Fröhlich coupling. The model leaves out short-range forces, which can trap a carrier whatever its α.", "Here k is in the reciprocal vectors of the cell that is given.", "The remaining notes are on the crystal's structure and ground state.", "The gap in r²SCAN is typically 20 to 30% too narrow, by our tests."], "caution": "Some of these results are doubtful; see the notes after them.", "values": {"electron_frohlich_coupling": 4.46, "electron_polaron_binding_meV": 220, "electron_polaron_mass_m_e": null, "hole_frohlich_coupling": 7.76, "hole_polaron_binding_meV": null, "hole_polaron_mass_m_e": null, "mean_longitudinal_polar_phonon_meV": 46}, "structure": {"cell": {"a": 7.891, "b": 12.325, "c": 5.33}, "sites": [["Mg", "8g", 0.1937, 0.0949, 0.25], ["Sb", "4c", 0, 0.4168, 0.25], ["As", "4c", 0, 0.8005, 0.25], ["O", "8e", 0.3378, 0, 0], ["O", "8f", 0, 0.1158, 0.0033], ["O", "8g", 0.1758, 0.7269, 0.25]], "relaxed_in": "r²SCAN", "starting_structure": "a calculated one from the Open Quantum Materials Database"}, "ground_state": {"method": "r²SCAN", "program": "dft", "energy_above_hull_meV_per_atom": 36, "magnetic_order": "none"}, "notes_on_the_results": {"notes": ["ε∞ is 3.31 and ε₀ is 13.7, and 1/ε∞ − 1/ε₀, as a mean over directions, is 0.225. The longitudinal polar modes that screen most lie between 10 and 109 meV. One mean stands for them only roughly.", "Electrons, at a point near k = (0.53, 0, 0): the conductivity mass is 0.92, and α uses ⟨√m⟩² = 1.2. Summed over the polar modes, α is 4.46, and with a mean phonon of 46 meV the length √(ħ/2mω) is 8.4 Å. The polaron is bound by 220 meV, and its mass is 4.8. With the band's anisotropy, the coupling adds to the polaron's mass, to first order, as α = 6.08 would in a round band. By direction and band, the masses run from about 0.43 to 16 or more, so one mass stands for them only roughly. The polaron's mass counts as no value, since at so strong a coupling it rises steeply with any error in α, and the carrier may trap itself.", "Holes, at a point near k = (0.45, 0, 0): the conductivity mass is 3.4, and α uses ⟨√m⟩² = 3.5. Summed over the polar modes, α is 7.76, and with a mean phonon of 47 meV the length √(ħ/2mω) is 4.8 Å. The polaron is bound by 436 meV, and its mass is 130. With the band's anisotropy, the coupling adds to the polaron's mass, to first order, as α = 9.89 would in a round band. By direction and band, the masses run from about 1.6 to 14 or more, so one mass stands for them only roughly. The polaron's binding and mass count as no value, since so strongly coupled a carrier may well trap itself and hop, which a large polaron's model doesn't describe.", "Each band within 0.12 eV of an edge is calculated out to 0.4 Å⁻¹ from it, and interpolated smoothly between the calculated directions. The conductivity mass is from the carriers' mean squared speed in those bands, by Boltzmann's weights. Their kT is set to two fifths of the phonons' energy, so that a parabolic band's current would be carried at that energy.", "For the coupling and the range of masses, a band is taken as a parabola in each direction, which understates α and the polaron's mass where it flattens further out. Where it doesn't reach the phonons' energy, the parabola is fitted where it comes nearest to that, and is rough. In the coupling, a split-off band counts by its Boltzmann factor at 300 K, or is left out if it's over 0.04 eV away and flat in some direction. A polaron's mass is the conductivity mass times the factor that Feynman's whole solution gives for the ellipsoid that best fits its band.", "The lowest vibration at Γ, at 4 cm⁻¹, is too near zero to tell whether the crystal would distort."]}, "run_times": {"this_property": ["r²SCAN DFPT Γ-point phonons, permittivity and Born charges with their ground state (20 atoms, 48 k-points, further k-points of its own for the field's response): 55 s on 16 vCPUs (Intel Xeon).", "r²SCAN single point with band energies, 2 runs (20 atoms, 48 k-points, bands at 98 k-points): 7 to 11 s each on 16 vCPUs.", "Together these used 19 vCPU-minutes."]}}